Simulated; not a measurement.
{"formula": "La6C2N", "space_group": "C2/m", "property": "electric field gradients and quadrupole couplings", "method": {"name": "r²SCAN+rVV10", "program": "dft", "known_error": "In our tests on 74 crystals, none a known magnet or with a U, 83 quadrupole couplings lay typically 10% from the measured ones, but small ones can be far off, and in four salts with nearly degenerate d orbitals Fe's Mössbauer splittings were mostly 1.6 to 3 times too large."}, "notes": ["The gradients are those of the magnetic state, whose order, uneven filling of the orbitals or slight distortion can give a site a gradient or an asymmetry that the structure's symmetry forbids."], "caution": "Some of these results are doubtful; see the notes after them.", "values": {"sites": null}, "structure": {"cell": {"a": 18.293, "b": 3.713, "c": 7.639, "beta": 110.73}, "sites": [["La", "4i", 0.1463, 0, 0.0858], ["La", "4i", 0.183, 0, 0.5809], ["La", "4i", 0.4856, 0, 0.7586], ["C", "4i", 0.336, 0, 0.6672], ["N", "2a", 0, 0, 0]], "relaxed_in": "r²SCAN+rVV10", "starting_structure": "a calculated one from the Alexandria database"}, "ground_state": {"method": "r²SCAN+rVV10", "program": "dft", "energy_above_hull_meV_per_atom": 3, "magnetic_order": "ferromagnetic", "kind_of_order_is_decided_in_this_method": false}, "notes_on_the_results": {"notes": ["The gradients are for atoms at rest. Vzz is the tensor's principal value of largest size, in 10²¹ V/m², and η its asymmetry. C_Q is the size of eQVzz/h, for ¹⁴N, which has spin 1 and Q = +20.44 mb (Stone, IAEA, INDC(NDS)-0833, 2021). A site's number counts its element's sites in the structure's order. None is given as a value, since a gradient at N didn't settle.", "The gradient at N didn't settle, since its Vzz of about −0.62 changes by 0.18 on a coarser mesh of k-points.", "Vzz at other sites: La1 −10.7, La2 −8.06, La3 +8.72 (with η = 0.96, so of unsure sign), C +0.23. Vzz at La3 is unsure, since it changes much with the k-points.", "At another element's site that isn't called unsure, a coarser mesh of k-points may change the gradient by up to a quarter, or by 0.04 × 10²¹ V/m² where it is small.", "The remaining notes are on the crystal's structure and ground state.", "The magnetic order is undecided, since a rougher run with opposed spins, which are slight within the atomic spheres, ended near or below parallel spins and wasn't followed up. DFT often gives a metal weak moments that the real one lacks, so this one's may not be real."]}, "run_times": {"this_property": ["r²SCAN+rVV10 single point with electric field gradients, 2 runs (9 atoms, spin-polarised): 1.8 min (972 k-points) and 2.9 min (1,728 k-points) on 16 vCPUs (AMD EPYC)."]}}